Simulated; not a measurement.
{"formula": "Sr13Al6Si8O", "space_group": "C2/m", "property": "orbital make-up of the electronic states", "method": {"name": "r²SCAN, with Löwdin's projections of the states", "program": "our DFT code", "known_error": "In our tests on 61 crystals, our DFT code and VASP agreed within 0.05 eV on a centre and 1 point on a share nine times in ten, but another choice of orbitals often changes a share by 10 to 60% of itself, and typically moves a centre by 0.1 eV, or by 0.3 for an early metal's d and 0.7 for a metal's p."}, "notes": ["Our DFT code projects the states on free atoms' orbitals, made orthogonal by Löwdin's method, and our own script averages over energy, so counts and shares are approximate.", "A shell's centre is the mean energy of the middle 80% of its filled states, over all its element's atoms, and its marks are the means around their 10% and 90% points. Its count includes its share of the bonds, so a formally empty shell has one too.", "What a shell has below the lowest energy that is counted, as in the 2s bands of N, O and F, is left out, so its count can be short.", "Energies are from the Fermi level, and states are counted down to −12 eV. A shell may have gaps between its marks, so its centre is a mean and needn't be a level. Weight in a distant band can pull a mark far out, and the centre too.", "Densities of states are of both spins, and are converged to about 5%, except beside narrow peaks and in dips. Those at the Fermi level are averaged over about 0.1 eV, so beside a steep edge they take in its tail.", "The rest of the states lies in shells that aren't named, such as most elements' outer s, or in no orbital, as between the atoms. Most metals' empty p shells aren't projected on, so their neighbours' counts and shares take in part of that weight.", "The empty d shell of Sr is projected on for the shares, and not for the counts.", "The d shell of Sr is wide enough to take in part of the neighbours' states, so its weight at the Fermi level can be too high."], "structure": {"cell": {"a": 22.861, "b": 4.833, "c": 17.538, "beta": 125.25}, "sites": [["Sr", "2a", 0, 0, 0], ["Sr", "4i", 0.3056, 0, 0.3523], ["Sr", "4i", 0.3061, 0, 0.1089], ["Sr", "4i", 0.3154, 0, 0.609], ["Sr", "4i", 0.3475, 0, 0.8843], ["Sr", "4i", 0.4974, 0, 0.1402], ["Sr", "4i", 0.4984, 0, 0.3797], ["Al", "4i", 0.0658, 0, 0.3092], ["Al", "4i", 0.0692, 0, 0.5523], ["Al", "4i", 0.0726, 0, 0.7948], ["Si", "4i", 0.13, 0, 0.2338], ["Si", "4i", 0.1325, 0, 0.965], ["Si", "4i", 0.1386, 0, 0.4834], ["Si", "4i", 0.1443, 0, 0.7282], ["O", "2b", 0, 0.5, 0]], "relaxed_in": "r²SCAN", "starting_structure": "a calculated one from the Materials Project"}, "values": {"filled_shells": {"Al 3p": {"electrons_per_atom": 2.5, "centre_eV": -2.54, "lower_mark_eV": -7.0, "upper_mark_eV": -0.5}, "Si 3p": {"electrons_per_atom": 3.9, "centre_eV": -1.49, "lower_mark_eV": -3.5, "upper_mark_eV": -0.5}, "O 2p": {"electrons_per_atom": 5.4, "centre_eV": -3.72, "lower_mark_eV": -4.1, "upper_mark_eV": -2.9}}, "states_at_the_fermi_level_per_eV_per_atom": 0.23, "mean_states_per_eV_per_atom_in_ranges_from_the_fermi_level": {"−1.5 to 0 eV": 0.65, "−0.3 to 0 eV": 0.26, "0 to 0.3 eV": 0.17, "0 to 1.5 eV": 0.36}, "shares_at_the_fermi_level_percent": {"Sr 4d": 45, "Al 3p": 26, "Si 3p": 23, "the rest": 5}, "states_at_the_fermi_level_per_eV_per_atom_of_its_element": {"Sr 4d": 0.22, "Al 3p": 0.29, "Si 3p": 0.19, "O 2p": 0.019}}, "ground_state": {"method": "r²SCAN", "program": "our DFT code", "energy_above_hull_meV_per_atom": 5, "magnetic_order": "none"}, "notes_on_the_results": {"notes": ["Within 1.5 eV of the Fermi level the density of states, per eV and atom and averaged over about 0.1 eV, is highest (0.98) at −0.75 eV. It stays above half of that from −2.33 to −0.38 eV. Within 1.5 eV of the Fermi level it is lowest (0.14) at +0.30 eV."]}, "run_times": {"this_property": ["Our DFT code, r²SCAN single point with density of states, 2 runs (28 atoms, 8×8×8 k-mesh, 14×14×14 k-mesh for the density of states): 11 to 15 min each on 16 vCPUs (AMD EPYC).", "Of these, the runs added for the analysis of the shells (methods run: r²SCAN) used 3.0 vCPU-hours.", "Of these, the runs added for the analysis of the Fermi level (methods run: r²SCAN) used 4.0 vCPU-hours.", "A calculation may also rest on runs that weren't added for it."]}}